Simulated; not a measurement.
{"formula": "Pd2Cu2Zn3", "space_group": "C2/m", "property": "orbital make-up of the electronic states", "method": {"name": "r²SCAN, with Löwdin's projections of the states", "program": "our DFT code", "known_error": "In our tests on 61 crystals, our DFT code and VASP agreed within 0.05 eV on a centre and 1 point on a share nine times in ten, but another choice of orbitals often changes a share by 10 to 60% of itself, and typically moves a centre by 0.1 eV, or by 0.3 for an early metal's d and 0.7 for a metal's p."}, "notes": ["Our DFT code projects the states on free atoms' orbitals, made orthogonal by Löwdin's method, and our own script averages over energy, so counts and shares are approximate.", "A shell's centre is the mean energy of the middle 80% of its filled states, over all its element's atoms, and its marks are the means around their 10% and 90% points. Its count includes its share of the bonds, so a formally empty shell has one too.", "In our tests against measurement (in arXiv:1505.05245 and arXiv:2007.11150), r²SCAN put the d states of Zn and Cd 1.6 to 3.2 eV too high.", "Energies are from the Fermi level, and states are counted down to −12 eV, or −17 for Zn 3d. A shell may have gaps between its marks, so its centre is a mean and needn't be a level. Weight in a distant band can pull a mark far out, and the centre too.", "Densities of states are of both spins, and are converged to about 5%, except beside narrow peaks and in dips. Those at the Fermi level are averaged over about 0.1 eV, so beside a steep edge they take in its tail."], "caution": "Some of these results are doubtful; see the notes after them.", "structure": {"cell": {"a": 7.722, "b": 3.953, "c": 6.294, "beta": 104.92}, "sites": [["Pd", "4i", 0.292, 0, 0.8525], ["Cu", "4i", 0.1377, 0, 0.4235], ["Zn", "2a", 0, 0, 0], ["Zn", "4i", 0.4215, 0, 0.2948]], "relaxed_in": "r²SCAN", "starting_structure": "a calculated one from the Alexandria database"}, "values": {"filled_shells": {"Pd 4d": {"electrons_per_atom": 9.6, "centre_eV": -3.26, "lower_mark_eV": -5.5, "upper_mark_eV": -1.8}, "Cu 3d": {"electrons_per_atom": 9.8, "centre_eV": -2.96, "lower_mark_eV": -4.2, "upper_mark_eV": -2.0}, "Zn 3d": {"electrons_per_atom": 10.0, "centre_eV": -7.51, "lower_mark_eV": -7.9, "upper_mark_eV": -6.7}}, "states_at_the_fermi_level_per_eV_per_atom": 0.26, "mean_states_per_eV_per_atom_in_ranges_from_the_fermi_level": {"−1.5 to 0 eV": 0.36, "−0.3 to 0 eV": 0.28, "0 to 0.3 eV": 0.25, "0 to 1.5 eV": 0.25}, "shares_at_the_fermi_level_percent": {"Pd 4d": 17, "Cu 3d": 9, "Zn 3d": 1, "the rest": 73}, "states_at_the_fermi_level_per_eV_per_atom_of_its_element": {"Pd 4d": 0.15, "Cu 3d": 0.079, "Zn 3d": 0.008}}, "ground_state": {"method": "r²SCAN", "program": "our DFT code", "energy_above_hull_meV_per_atom": 42, "magnetic_order": "none"}, "notes_on_the_results": {"notes": ["Within 1.5 eV of the Fermi level the density of states, per eV and atom and averaged over about 0.1 eV, is highest (0.47) at −1.15 eV. Within 1.5 eV of the Fermi level it is lowest (0.23) at +0.50 eV.", "The rest of the states lies in shells that aren't named, such as most elements' outer s, or in no orbital, as between the atoms. At the Fermi level it is so large that the named shells are a poor description. Most metals' empty p shells aren't projected on, so their neighbours' counts and shares take in part of that weight."]}, "run_times": {"this_property": ["Our DFT code, r²SCAN single point with density of states (7 atoms, 600 k-points, 3,971-point k-mesh for the density of states): 36 s on 16 vCPUs (AMD EPYC)."]}}